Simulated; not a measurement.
{"formula": "CeIr2Si2", "space_group": "I4/mmm", "property": "a calculation that gave no result", "of": {"calculation": "magnetocrystalline anisotropy", "settings": {"functional": "r2SCAN", "self-consistent": false}}, "method": {"name": "magnetocrystalline anisotropy, for the crystal as relaxed in r²SCAN", "program": "dft"}, "notes": ["The remaining notes are on the crystal's structure and ground state.", "r²SCAN leaves the 4f electron of trivalent Ce at the Fermi level, which can make an insulator a metal. A partly filled 4f shell has several states in r²SCAN, and a calculation can end in one that is up to 0.1 eV per atom above the lowest.", "r²SCAN can give a metal moments that are too large, or that the real one lacks, and can choose the wrong order."], "structure": {"cell": {"a": 4.098, "c": 10.125}, "sites": [["Ce", "2a", 0, 0, 0], ["Ir", "4d", 0, 0.5, 0.25], ["Si", "4e", 0, 0, 0.3753]], "relaxed_in": "r²SCAN", "starting_structure": "a measured one from the Crystallography Open Database"}, "ground_state": {"method": "r²SCAN", "program": "dft", "energy_above_hull_meV_per_atom": 0, "magnetic_order": "antiferromagnetic"}, "notes_on_the_results": {"notes": ["The anisotropy is not settled, since the spins' response to spin–orbit coupling could not be solved."]}, "run_times": {"this_calculation": ["r²SCAN single point with force-theorem magnetic anisotropy, stopped by an error (20 atoms, 120 k-points, spin-polarised): 2.9 min on 16 vCPUs (AMD EPYC)."]}}